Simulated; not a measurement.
{"series": "Permittivity and gap: rutile TiO₂, as a (100) film under biaxial strain", "what_changes": "the strain", "about": "These values are gathered from the members' own records, and the series may have further members that aren't given here. A pair of members is compared in the methods that have both. The methods disagree on it if two put it in opposite orders, each by more than any stated margin, and it's otherwise too close to tell if one is within that margin. Signs are counted likewise. A percentage is null where the mean size is within the margin. Agreement between methods doesn't show that they're right.", "quantities": [{"quantity": "1000 over the static permittivity normal to the film", "methods_and_checks": ["DFT in VASP at 0 K, in small ordered cells, from structures that the learned potential PET-MAD proposed. Each functional has its own relaxations. A ferroelectric cell's permittivity is that of one frozen domain. So a dopant or strain that makes it more polar can lower it here, and yet raise it at room temperature, by bringing the Curie point nearer. No such permittivity has a check against measurements. Of the checks against measurements that bear on such cells, r²SCAN+rVV10 passed 1 and missed 3, as the members' records say. Undoped rutile TiO₂ is much too soft here. Its permittivity in r²SCAN+rVV10 is about 270 along a and 440 along c, against a measured 90 and 167 at room temperature, and 115 and 251 at 4 K (Samara and Peercy). So it probably turns polar too readily with strain or dopants. In PBEsol even the stress-free crystal distorts, by its vibration at (½, ½, ¼), which the real one doesn't."], "agreement": {"margin": 0.3, "all methods": {"on_each_pair's_order": {"agree": 12, "disagree": 14, "too_close_to_tell": 10}}}}, {"quantity": "1000 over the mean static permittivity", "methods_and_checks": ["DFT in VASP at 0 K, in small ordered cells, from structures that the learned potential PET-MAD proposed. Each functional has its own relaxations. A ferroelectric cell's permittivity is that of one frozen domain. So a dopant or strain that makes it more polar can lower it here, and yet raise it at room temperature, by bringing the Curie point nearer. No such permittivity has a check against measurements. Of the checks against measurements that bear on such cells, r²SCAN+rVV10 passed 1 and missed 3, as the members' records say. Undoped rutile TiO₂ is much too soft here. Its permittivity in r²SCAN+rVV10 is about 270 along a and 440 along c, against a measured 90 and 167 at room temperature, and 115 and 251 at 4 K (Samara and Peercy). So it probably turns polar too readily with strain or dopants. In PBEsol even the stress-free crystal distorts, by its vibration at (½, ½, ¼), which the real one doesn't."]}, {"quantity": "the permittivity between fields of ±1 MV/cm normal to the film", "methods_and_checks": ["DFT in VASP at 0 K, in small ordered cells, from structures that the learned potential PET-MAD proposed. Each functional has its own relaxations. Of the checks against measurements that bear on such cells, r²SCAN+rVV10 passed none and missed 1, as the members' records say."], "agreement": {"margin": 5.7, "all methods": {"on_each_pair's_order": {"agree": 27, "disagree": 7, "too_close_to_tell": 2}}}}, {"quantity": "the gap, in eV", "methods_and_checks": ["DFT in VASP at 0 K, in small ordered cells, from structures that the learned potential PET-MAD proposed. Each functional has its own relaxations, but for the hybrids and any G₀W₀, which are on the r²SCAN+rVV10 structures. Of the checks against measurements that bear on such cells, HSE06 passed 1 and missed none, as the members' records say."], "agreement": {"margin": 0.02, "all methods": {"on_each_pair's_order": {"agree": 22, "disagree": 3, "too_close_to_tell": 11}}}}]}